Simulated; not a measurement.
{"formula": "Mg2PN3", "space_group": "Cmc2_1", "property": "refractive index and optical absorption", "method": {"name": "r²SCAN by independent particles, moved to HSE06's gap, without excitons, local fields, phonons or spin–orbit coupling", "program": "dft", "known_error": "In our tests on 54 crystals with direct gaps over 1.2 eV, it missed the refractive index measured below the gap by 3% on average, while Abbe numbers were about a quarter too high, and absorption near the edge was often only half the measured."}, "notes": ["Coordinates of k are in the reciprocal axes of the conventional cell.", "The remaining notes are on the crystal's structure and ground state.", "The gap in r²SCAN is typically 20 to 30% too narrow, by our tests."], "structure": {"cell": {"a": 9.724, "b": 5.653, "c": 4.707}, "sites": [["Mg", "8b", 0.1633, 0.1662, 0], ["P", "4a", 0, 0.338, 0.4778], ["N", "4a", 0, 0.3901, 0.1233], ["N", "8b", 0.1405, 0.1969, 0.5496]], "relaxed_in": "r²SCAN", "starting_structure": "a calculated one from the Materials Project"}, "values": {"refractive_index_at_long_wavelengths": 1.96, "electronic_permittivity": 3.83, "refractive_index_at_589_nm": 1.99, "refractive_index_at_589_nm_by_polarisation": {"along a": 2.0, "along b": 1.98, "along c": 1.99}, "birefringence_at_long_wavelengths": 0.014, "birefringence_at_589_nm": 0.016, "abbe_number": 44, "onset_of_direct_absorption_at_1_per_μm_eV": 5.93, "onset_above_band_gap_eV": 0.87, "onset_of_direct_absorption_at_10_per_μm_eV": 6.37, "direct_absorption_at_589_nm_per_μm": 0, "efficiency_of_an_ideal_solar_cell_0.5_μm_thick_by_direct_absorption_percent": 0.0}, "measured": ["The measured optical gap is 5 eV, at an unstated temperature, by diffuse reflectance spectroscopy, taken here to be of the form with space group Cmc2_1 (Mallmann et al., Chemistry – A European Journal, 2018).", "A measured optical gap includes the effect of vibrations, which usually narrow it, by as much as 1 eV in the widest gaps. The exciton's binding lowers it too, and only some calculations include that. It can lie above a calculated one where the gap is indirect or forbidden, or where it is read from a Tauc plot, which depends on the kind of transition that is assumed."], "ground_state": {"method": "r²SCAN", "program": "dft", "energy_above_hull_meV_per_atom": 0, "magnetic_order": "none"}, "notes_on_the_results": {"notes": ["Every transition is moved up by 0.77 eV, which makes the least direct gap 5.79 eV, as in HSE06. The band gap in HSE06 is 5.07 eV, and without phonons nothing is absorbed between the two.", "The transition across r²SCAN's least direct gap, at a point near k = (1, 0.27, 0.29), is weak: its Kane energy 2|p|²/m is 0.09 eV, as a mean over polarisations (0.28 along a, 0.00 along b and 0.00 along c). The first transition at that point whose mean Kane energy is 1 eV or more lies 1.91 eV higher.", "Some polarisation reaches 1 per μm at 5.87 eV, and at 6.32 eV all of them do, a spread of 0.45 eV. By axis, it is first reached at 5.87 eV along a, 6.32 eV along b and 5.91 eV along c.", "Up to 13 eV, the mean ε₂, smoothed, has peaks of 5.4 at 9.1 eV, 6.1 at 10.1 eV and 6.1 at 11.8 eV.", "The onsets share the error of HSE06's gap. In our tests on crystals other than halides to which it gave 4 to 6 eV, HSE06 missed 14 measured band gaps by 0.4 eV on average, nearly always too narrow, and 28 edges of absorption by as much, either way."]}, "run_times": {"this_property": ["HSE06 single point with band energies (12 atoms, 48 k-points, bands at 5 k-points): 38 s on 16 vCPUs (Intel Xeon).", "r²SCAN single point with independent-particle optics, 2 runs (12 atoms, 120 k-points): 8 s (1 k-point for the optics, 21 empty bands) and 62 s (32 empty bands) on 4 vCPUs (AMD EPYC).", "Together these used 15 vCPU-minutes."]}}